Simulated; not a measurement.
{"formula": "CaHf2TeO8", "space_group": "Cmmm", "property": "elastic stiffness", "method": {"name": "r²SCAN, from the stresses under strains of about 1% with the atoms relaxed, at 0 K", "program": "dft", "known_error": "In our tests of r²SCAN on semiconductors and insulators without moments, the bulk modulus was typically 6% from the measured one (167 crystals), and the shear modulus 4%, mostly too high (57)."}, "notes": ["The constants are the independent ones, in Voigt's notation, with x along a and y in the plane of a and b.", "The first three moduli are a polycrystal's, as Hill's means of Reuss's and Voigt's bounds, and they give the sound speeds and the Debye temperature. The hydrostatic bulk modulus is a single crystal's, in the limit of zero pressure. The minimum conductivity is Cahill's estimate of what vibrations alone would carry in the same solid fully disordered, at high temperature, and isn't the crystal's.", "An elastically stable crystal can still have unstable vibrations.", "The values leave out spin–orbit coupling.", "The remaining notes are on the crystal's structure and ground state.", "The gap in r²SCAN is typically 20 to 30% too narrow, by our tests."], "structure": {"cell": {"a": 6.727, "b": 6.869, "c": 6.562}, "sites": [["Ca", "2a", 0, 0, 0], ["Hf", "4l", 0, 0.5, 0.2445], ["Te", "2d", 0, 0, 0.5], ["O", "4i", 0, 0.3207, 0], ["O", "4j", 0, 0.2867, 0.5], ["O", "8o", 0.196, 0, 0.289]], "relaxed_in": "r²SCAN", "starting_structure": "a calculated one from the Alexandria database"}, "values": {"bulk_modulus_GPa": 189, "shear_modulus_GPa": 91.0, "young_modulus_GPa": 235, "poisson_ratio": 0.29, "elastically_stable": true, "elastic_constants_GPa": {"C11": 436, "C12": 18.5, "C13": 137, "C22": 366, "C23": 108, "C33": 385, "C44": 63.7, "C55": 99.3, "C66": 42.9}, "density_g_per_cm3": 7.15, "hydrostatic_bulk_modulus_GPa": 187, "bulk_modulus_bounds_GPa": [187, 190], "shear_modulus_bounds_GPa": [79.3, 103], "universal_anisotropy_index": 1.5, "bulk_over_shear_modulus": 2.07, "young_moduli_along_x_y_z_GPa": [386, 335, 313], "linear_compressibilities_along_x_y_z_per_TPa": [1.78, 2.25, 1.34], "longitudinal_sound_speed_km_per_s": 6.58, "transverse_sound_speed_km_per_s": 3.57, "mean_sound_speed_km_per_s": 3.98, "debye_temperature_K": 509, "minimum_lattice_thermal_conductivity_W_per_m_K": 1.4}, "ground_state": {"method": "r²SCAN", "program": "dft", "energy_above_hull_meV_per_atom": 59, "magnetic_order": "none"}, "run_times": {"this_property": ["r²SCAN relaxation in a fixed cell for the elastic constants, 6 runs (12 atoms, 108 k-points, 5 steps): 11 to 14 s each on 16 vCPUs (AMD EPYC), summing to 76 s.", "r²SCAN relaxation in a fixed cell for the elastic constants (12 atoms, 108 k-points, 1 step): 10 s on 4 vCPUs (AMD EPYC).", "Together these used 21 vCPU-minutes."]}}